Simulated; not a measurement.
{"material": "amorphous SiO₂/largely crystalline HfO₂ with an oxide layer of 75% Dy and 25% Tl", "family": "dipole layers between amorphous silica and largely crystalline hafnia", "design": {"dopant": "Tl", "codopant": "Dy", "share": 75}, "added_cations_1e14_per_cm2": {"Dy": 5.44, "Tl": 1.81}, "method": "Learned potentials made this structure. NEP89 quenched the two films, and PET-MAD relaxed them, and then, with every mass set to 25 u, melted the middle of the stack at 5000 K, held it at 3200 K for 4.5 ps, cooled it to 1400 K in 9 ps and then to 100 K, and relaxed it. r²SCAN in our DFT code at 500 eV (PAW, Γ point, dipole correction) then relaxed it for up to 12 steps, towards 0.12 eV/Å. Atoms tagged 0 stayed where the potentials put them, and those tagged 2 moved as one body. The undoped stacks' and crystalline oxides' values were calculated beforehand in our DFT code, with the same PAW files. A threshold shift is the vacuum step of a blank, which is the same stack with a layer of HfO₂, less this stack's. The learned potential is poor for open 4f shells, so it melted Y in place of Dy, and only the DFT relaxation tells the two apart. There Dy is trivalent, with its 4f electrons held in the core, so their levels are left out of the gap.", "check_against_measurements": "This method missed its check: for six elements, differences between mean shifts were 0.32 V off, where 0.25 was allowed and predicting no change gives 0.44. That supports a large change's direction, and not its size. The other quantities are unchecked. Measured with Dy alone, in other stacks: about −0.25 V from a 1 nm cap, of which an unknown share reached the interface (Van Elshocht et al., Journal of Vacuum Science and Technology B 27, 209, 2009). No measured shift was compared for Tl.", "limits": "There is no silicon channel, gate metal or fixed charge, and the layer was put at the interface by hand. The potentials have no explicit long-range electrostatics. PET-MAD's energies favour large dipoles more than r²SCAN's do, so it probably exaggerates differences between layers. The slab's free faces can set its gap. The melt's height is fixed by an assumed volume for each oxide, which the added thickness mostly repeats.", "note": "This is one small glass. Its step scatters from glass to glass by 0.6 to 1.2 V, depending on the layer, so only the mean of many is a prediction. A state's shares are as our DFT code divides it among the atoms, and another division would give other shares.", "caution": "Some of these results are doubtful; see the notes after them.", "zero_of_the_shifts": "The blank only adds HfO₂ to HfO₂, which should shift nothing, yet its vacuum step lies 0.26 ± 0.05 V from that of the stack with no layer, for an unknown cause. So the zero of these shifts is unsure by about that much, and those from the blank were mostly more negative than the measured ones.", "threshold_shift_of_all_cells_V": {"mean": -0.504, "standard_error": 0.078, "cells": 124, "mean_from_the_stack_with_no_layer": -0.222}, "r2SCAN": {"vacuum_step_hafnia_less_silica_eV": -1.574, "slab_gap_eV": 4.104, "highest_filled_state_shares": {"Si": 0.0, "O": 0.95, "Hf": 0.05, "Tl": 0.0, "Dy": 0.0}, "lowest_empty_state_shares": {"Si": 0.01, "O": 0.34, "Hf": 0.04, "Tl": 0.34, "Dy": 0.27}, "threshold_shift_V": -0.209, "largest_force_left_eV_per_angstrom": 1.177, "dopants": {"Dy": {"effective_coordination_number": 5.05, "oxygen_bond_angstrom": 2.241, "share_of_its_oxygens_on_Si": 0.48, "share_of_its_oxygens_on_Hf": 0.63}, "Tl": {"effective_coordination_number": 5.07, "oxygen_bond_angstrom": 2.811, "share_of_its_oxygens_on_Si": 0.77, "share_of_its_oxygens_on_Hf": 0.38}}, "Si_O_Si_bridges": 41, "oxygens_on_one_Si": 14, "O_O_bonds": 0}, "structure_from_the_learned_potentials": {"cell_angstrom": [10.5, 10.5, 29.0], "elements": "Si Si Si O O Si O Si O O O O O Si O Si O Si O O O Si O O Si O O O O O Si Si Si O Si Si O Si O O O O Si O Si O O O O O Si Si O O O Si Si O O O Si O O Si O O O O O O O O O O Hf O Hf Hf Hf O O Hf O O O O O O Hf Hf O Hf Hf O O Hf Hf O O Hf Hf Hf O O O Hf O Hf O Hf Hf O O O O O Hf O O Hf O O O O O O O O O O Hf O O O O O Hf O O Hf O O O Hf O O Tl O Dy Dy O Dy O O Dy Tl O O Dy O Dy O", "tags": "011111111000010101011101111100100011001111100111110000000001000010010111211122221121122112212122121221212111221211121122111121211211222121222221111111111111111111", "positions_angstrom": [[6.223, 4.49, 6.512], [5.537, 4.515, 9.363], [9.47, 1.957, 10.46], [4.996, 4.472, 12.694], [1.722, 9.746, 15.906], [2.544, 5.406, 9.86], [1.217, 4.74, 9.229], [10.351, 7.848, 12.889], [3.948, 4.96, 9.156], [4.187, 0.811, 5.861], [7.568, 8.087, 5.963], [6.368, 3.982, 8.04], [7.666, 4.291, 5.764], [7.34, 8.485, 12.692], [9.73, 7.758, 7.444], [5.05, 2.988, 11.95], [4.166, 2.169, 8.055], [7.269, 0.918, 12.061], [9.373, 4.705, 7.698], [8.615, 1.811, 11.86], [4.287, 8.774, 16.136], [2.721, 8.529, 16.385], [4.89, 8.663, 6.316], [2.014, 7.195, 15.857], [1.32, 10.316, 14.394], [6.325, 5.797, 9.957], [0.417, 9.187, 13.65], [6.915, 0.196, 10.672], [3.679, 10.112, 8.155], [10.27, 10.38, 7.172], [7.522, 0.229, 9.174], [9.988, 9.17, 8.185], [6.169, 7.696, 6.772], [6.127, 0.39, 8.337], [6.185, 7.427, 9.99], [3.506, 5.14, 12.857], [9.416, 6.224, 5.414], [9.2, 7.764, 5.909], [9.649, 3.543, 10.092], [2.624, 4.995, 11.461], [2.256, 6.981, 9.736], [0.227, 7.845, 11.287], [1.45, 8.291, 10.216], [8.571, 9.499, 8.863], [10.389, 3.931, 8.711], [7.268, 8.013, 11.116], [8.54, 1.494, 9.196], [5.562, 3.295, 10.44], [8.749, 7.887, 13.21], [2.691, 10.464, 13.512], [9.216, 4.729, 6.068], [3.746, 9.859, 6.535], [6.428, 7.874, 8.395], [5.076, 3.48, 5.906], [2.205, 9.547, 5.994], [0.645, 10.102, 5.838], [0.906, 2.618, 6.169], [0.977, 9.071, 8.806], [0.717, 1.18, 5.366], [4.796, 7.882, 10.629], [3.995, 2.358, 6.435], [5.842, 6.102, 6.474], [2.51, 2.918, 6.043], [4.596, 0.791, 8.818], [4.249, 0.828, 10.354], [0.59, 2.769, 7.789], [10.373, 3.712, 5.492], [2.388, 9.21, 11.134], [10.183, 8.895, 5.143], [6.117, 8.005, 13.652], [6.13, 1.94, 12.626], [1.08, 8.634, 20.026], [9.806, 4.7, 22.034], [6.368, 0.959, 18.232], [7.999, 4.992, 18.324], [0.725, 4.947, 16.304], [1.056, 0.565, 22.328], [6.305, 8.474, 23.424], [2.801, 3.227, 23.427], [6.305, 9.947, 22.035], [4.433, 3.353, 19.689], [9.72, 2.318, 19.742], [6.305, 1.975, 21.842], [1.063, 0.808, 20.242], [9.899, 8.906, 18.041], [4.553, 1.93, 23.8], [1.055, 1.935, 23.8], [4.539, 0.871, 20.191], [4.589, 4.921, 18.363], [9.805, 3.229, 23.427], [2.806, 9.95, 22.041], [9.809, 7.561, 19.738], [6.302, 3.226, 23.426], [9.929, 6.205, 18.213], [1.055, 7.183, 23.8], [9.808, 8.478, 23.429], [8.079, 10.182, 18.221], [2.806, 1.978, 21.841], [6.568, 8.813, 17.812], [4.555, 0.564, 22.326], [4.553, 5.812, 22.32], [6.308, 2.316, 19.674], [6.308, 7.224, 21.838], [4.504, 6.044, 20.162], [8.051, 1.931, 23.798], [1.046, 10.1, 18.603], [9.598, 3.593, 17.948], [2.845, 2.09, 19.744], [8.056, 7.181, 23.793], [1.054, 5.817, 22.324], [6.371, 7.607, 19.731], [1.051, 4.378, 23.853], [6.345, 3.775, 18.096], [8.068, 6.132, 20.081], [1.12, 3.299, 19.69], [4.554, 4.372, 23.848], [1.016, 4.832, 18.404], [1.045, 6.057, 20.183], [9.811, 1.98, 21.843], [2.806, 8.476, 23.427], [8.088, 8.687, 19.889], [4.627, 5.65, 16.305], [2.716, 6.096, 18.254], [8.168, 0.886, 20.062], [8.053, 4.373, 23.849], [6.22, 6.292, 18.232], [9.808, 9.95, 22.04], [2.562, 8.719, 18.016], [10.081, 1.022, 18.171], [6.304, 4.697, 22.035], [2.812, 7.424, 19.766], [8.332, 0.381, 16.377], [4.556, 7.179, 23.793], [2.804, 7.227, 21.84], [9.816, 7.229, 21.841], [4.567, 8.568, 19.747], [8.054, 5.812, 22.322], [2.695, 0.845, 18.188], [2.802, 4.7, 22.038], [8.055, 0.562, 22.327], [4.557, 9.62, 23.852], [8.054, 9.622, 23.852], [1.057, 9.626, 23.857], [2.71, 5.252, 15.858], [2.704, 4.368, 14.078], [3.538, 6.666, 13.327], [3.945, 1.86, 14.793], [0.254, 6.546, 13.756], [6.112, 7.25, 16.061], [2.38, 0.894, 11.359], [7.423, 10.118, 13.005], [10.067, 6.749, 15.953], [3.589, 2.433, 12.321], [0.398, 1.298, 10.668], [4.087, 8.495, 12.491], [0.262, 4.24, 12.83], [8.042, 3.455, 19.932], [0.569, 1.201, 14.723], [9.667, 1.906, 16.22], [2.869, 3.867, 17.428], [4.651, 10.116, 18.212], [8.042, 6.022, 16.348]]}, "structure_after_r2SCAN": {"cell_angstrom": [10.5, 10.5, 29.0], "elements": "Si Si Si O O Si O Si O O O O O Si O Si O Si O O O Si O O Si O O O O O Si Si Si O Si Si O Si O O O O Si O Si O O O O O Si Si O O O Si Si O O O Si O O Si O O O O O O O O O O Hf O Hf Hf Hf O O Hf O O O O O O Hf Hf O Hf Hf O O Hf Hf O O Hf Hf Hf O O O Hf O Hf O Hf Hf O O O O O Hf O O Hf O O O O O O O O O O Hf O O O O O Hf O O Hf O O O Hf O O Tl O Dy Dy O Dy O O Dy Tl O O Dy O Dy O", "tags": "011111111000010101011101111100100011001111100111110000000001000010010111211122221121122112212122121221212111221211121122111121211211222121222221111111111111111111", "positions_angstrom": [[6.223, 4.49, 6.512], [5.552, 4.484, 9.356], [9.438, 1.932, 10.446], [5.066, 4.361, 12.569], [1.788, 10.115, 15.615], [2.564, 5.399, 9.8], [1.219, 4.749, 9.206], [10.41, 7.878, 12.684], [3.962, 4.903, 9.136], [4.187, 0.811, 5.861], [7.568, 8.087, 5.963], [6.368, 3.982, 8.04], [7.666, 4.291, 5.764], [7.439, 8.434, 12.528], [9.73, 7.758, 7.444], [5.037, 2.864, 11.822], [4.166, 2.169, 8.055], [7.26, 0.856, 12.026], [9.373, 4.705, 7.698], [8.558, 1.819, 11.841], [4.421, 9.052, 15.396], [2.903, 8.91, 15.845], [4.89, 8.663, 6.316], [2.082, 7.667, 15.281], [1.323, 10.45, 14.05], [6.321, 5.769, 9.956], [0.383, 9.235, 13.499], [6.928, 0.128, 10.643], [3.679, 10.112, 8.155], [10.27, 10.38, 7.172], [7.521, 0.224, 9.149], [9.988, 9.17, 8.185], [6.169, 7.696, 6.772], [6.127, 0.39, 8.337], [6.218, 7.398, 9.971], [3.556, 4.946, 12.759], [9.416, 6.224, 5.414], [9.2, 7.764, 5.909], [9.698, 3.513, 10.109], [2.628, 5.074, 11.417], [2.326, 6.977, 9.616], [0.209, 7.877, 11.091], [1.514, 8.268, 10.126], [8.571, 9.499, 8.863], [10.389, 3.931, 8.711], [7.419, 7.961, 10.97], [8.484, 1.528, 9.178], [5.64, 3.209, 10.359], [8.827, 7.815, 13.113], [2.73, 10.437, 13.253], [9.216, 4.729, 6.068], [3.746, 9.859, 6.535], [6.428, 7.874, 8.395], [5.076, 3.48, 5.906], [2.205, 9.547, 5.994], [0.645, 10.102, 5.838], [0.906, 2.618, 6.169], [0.977, 9.071, 8.806], [0.717, 1.18, 5.366], [4.896, 7.86, 10.758], [3.995, 2.358, 6.435], [5.842, 6.102, 6.474], [2.51, 2.918, 6.043], [4.596, 0.791, 8.818], [4.316, 0.782, 10.365], [0.59, 2.769, 7.789], [10.373, 3.712, 5.492], [2.453, 9.134, 11.084], [10.183, 8.895, 5.143], [6.191, 7.912, 13.415], [6.039, 1.789, 12.575], [1.287, 8.854, 19.357], [10.026, 4.932, 21.397], [6.619, 1.133, 17.604], [8.21, 5.152, 17.788], [1.026, 5.286, 15.86], [1.277, 0.797, 21.69], [6.526, 8.705, 22.786], [3.022, 3.458, 22.789], [6.526, 10.179, 21.397], [4.787, 3.564, 19.318], [9.939, 2.481, 19.115], [6.525, 2.206, 21.204], [1.266, 1.038, 19.573], [10.141, 8.98, 17.309], [4.774, 2.162, 23.162], [1.276, 2.167, 23.162], [4.747, 1.091, 19.534], [4.799, 5.026, 17.881], [10.025, 3.46, 22.789], [3.027, 10.182, 21.403], [10.034, 7.778, 19.121], [6.522, 3.457, 22.788], [10.09, 6.328, 17.719], [1.276, 7.415, 23.162], [10.029, 8.71, 22.791], [8.269, 10.361, 17.585], [3.026, 2.209, 21.203], [6.746, 8.964, 17.212], [4.775, 0.795, 21.688], [4.773, 6.043, 21.682], [6.559, 2.478, 19.088], [6.529, 7.455, 21.2], [4.632, 6.244, 19.548], [8.271, 2.162, 23.16], [1.263, 10.339, 17.951], [9.809, 3.738, 17.323], [3.056, 2.465, 19.024], [8.276, 7.412, 23.156], [1.275, 6.048, 21.686], [6.615, 7.823, 19.123], [1.272, 4.609, 23.215], [6.552, 3.914, 17.512], [8.274, 6.357, 19.51], [1.222, 3.525, 19.263], [4.774, 4.603, 23.21], [1.261, 4.996, 17.887], [1.347, 6.291, 19.55], [10.032, 2.211, 21.205], [3.026, 8.707, 22.789], [8.34, 8.911, 19.228], [4.847, 5.64, 15.835], [2.928, 6.379, 17.491], [8.36, 1.076, 19.458], [8.274, 4.604, 23.211], [6.43, 6.426, 17.722], [10.028, 10.182, 21.402], [2.89, 8.995, 17.471], [10.203, 1.149, 17.522], [6.525, 4.929, 21.397], [3.041, 7.63, 19.123], [8.471, 0.506, 15.726], [4.777, 7.41, 23.155], [3.024, 7.459, 21.202], [10.036, 7.461, 21.203], [4.814, 8.759, 19.179], [8.274, 6.044, 21.684], [2.926, 1.087, 17.573], [3.022, 4.931, 21.4], [8.275, 0.793, 21.689], [4.778, 9.852, 23.214], [8.274, 9.854, 23.214], [1.278, 9.857, 23.219], [2.909, 5.824, 15.334], [2.766, 4.228, 14.02], [3.604, 6.451, 13.46], [3.867, 2.114, 14.841], [0.475, 6.607, 13.474], [6.322, 7.301, 15.608], [2.36, 0.865, 11.216], [7.521, 10.039, 12.923], [10.214, 7.099, 15.62], [3.487, 2.526, 12.089], [0.316, 1.156, 10.604], [4.053, 8.45, 12.582], [0.253, 4.263, 12.881], [8.282, 3.657, 19.348], [0.616, 1.373, 14.167], [9.698, 2.12, 15.604], [3.027, 3.879, 17.426], [4.868, 10.336, 17.695], [8.234, 6.179, 15.849]]}, "notes_on_the_results": {"known_limit": "Where our DFT code holds a lanthanide's 4f shell in the core, it uses pslibrary's PAW files with an added f projector. That projector was set by agreement with VASP, so a repeat in VASP isn't wholly independent. "}, "run_times": ["melt and quench of 2 cells with the learned potential PET-MAD, 64 runs (162 atoms): 2,609 to 7,715 s each on 4 vCPUs (AMD EPYC, Intel Xeon).", "r²SCAN relaxation in our DFT code, 124 runs (162 atoms): 99 to 851 s each on 16 vCPUs (AMD EPYC, Intel Xeon).", "HSE06 single point in our DFT code, 4 runs (162 atoms): 441 to 795 s each on 16 vCPUs (AMD EPYC, Intel Xeon)."]}